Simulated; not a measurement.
{"formula": "MoCo", "space_group": "R-3m", "property": "magnetic ground state among collinear orders", "method": {"name": "r²SCAN", "program": "dft", "known_error": "On metals of V to Ni other than oxides and halides in our tests, it told rightly whether a magnet has a net moment or is an antiferromagnet in 82 of 96, made strong magnets' net moments 14% too large on average, and gave moments to 13 of 22 that have no magnetic order. Its competing phases and elements may have used any of our builds. Put on one zero, their energies agreed within 0.13 meV per atom in nine of ten, but about one magnetic run in fifty ended in another state."}, "notes": ["The moments are spins alone, and a site's is that within a sphere whose radius is about 0.4 of its atom's shortest bond.", "A label such as Mo3 counts that element's sites, in the structure's order.", "Moments that are too large can reverse the polarisation's sign, as they do in iron.", "r²SCAN puts the magnetic metals Cr, Fe and Co too low in energy beside many of their compounds, so one that has been made can seem unstable, most of all where that element is among its competing phases.", "In our tests r²SCAN made most magnetic metals' net moments too large, a few by over half. A weak moment can be several times too large, and even a large one may not be real."], "caution": "Some of these results are doubtful; see the notes after them.", "structure": {"cell": {"a": 4.778, "c": 51.274}, "sites": [["Mo", "3a", 0, 0, 0], ["Mo", "6c", 0, 0, 0.0834], ["Mo", "6c", 0, 0, 0.1739], ["Mo", "6c", 0, 0, 0.2259], ["Mo", "6c", 0, 0, 0.2733], ["Mo", "6c", 0, 0, 0.3259], ["Mo", "6c", 0, 0, 0.4177], ["Co", "3b", 0, 0, 0.5], ["Co", "18h", 0.1639, 0.8361, 0.627], ["Co", "18h", 0.165, 0.835, 0.1291]], "relaxed_in": "r²SCAN", "starting_structure": "a calculated one from the Materials Project"}, "values": {"magnetic_order": "ferrimagnetic", "kind_of_order_is_decided_in_this_method": false, "net_moment_μB_per_formula_unit": 1.15, "magnetisation_T": 0.52, "site_moments_μB": {"Mo3": 0.23, "Mo4": -0.08, "Mo5": -0.09, "Mo6": 0.07, "Mo7": 0.17, "Co1": 1.95, "Co2": [1.32, -1.01], "Co3": [1.72, 1.64]}, "spin_polarisation_at_fermi_level_percent": -4, "list_of_orders": [{"order": "spins opposed in 2/3 of the Co2–Co2 pairs at 2.33 Å, 2/3 at 4.28 Å and 2/3 of the Co2–Co3 pairs at 4.59 Å", "energy_meV_per_magnetic_atom": -0.3}, {"order": "the ground state's order (spins opposed in 2/3 of the Co2–Co2 pairs at 2.33 Å, 2/3 at 4.28 Å and 1/3 of the Co2–Co3 pairs at 4.59 Å)", "energy_meV_per_magnetic_atom": -0.2}, {"order": "spins opposed in none of the Co2–Co2 pairs at 2.33 Å, none at 4.28 Å and all of the Co2–Co3 pairs at 4.59 Å", "energy_meV_per_magnetic_atom": 0}]}, "ground_state": {"method": "r²SCAN", "program": "dft", "energy_above_hull_meV_per_atom": 97}, "notes_on_the_results": {"notes": ["By their coarse meshes of k-points, the list's energies can be several meV off.", "The polarisation is averaged over about 0.1 eV, and is negative since it favours the minority spin.", "The magnetic order is undecided, since the lowest states are too close to rank with confidence. One of them has a net moment of 0.7 μB per formula unit, and the values are for another. Spins are opposed in 2/3 of the Co2–Co2 pairs at 2.35 Å and in none of the Co3–Co3 pairs at 2.37 Å.", "This is the lowest state found from 79 collinear starts. The list's distances and energies, per Co, are from rougher runs with fewer k-points, on the structure relaxed from parallel spins. With the two compared states relaxed and with the full k-points, this state lies 6.3 meV per Co below parallel spins. The order that is lowest in the list ends 2.3 meV per Co above this one. The list leaves out further states, from +0.1 up.", "In its magnetic order, a distortion strains the crystal by up to 1.3% and shifts atoms by up to 0.01 Å, which is averaged out in the structure that is given."]}}